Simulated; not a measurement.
{"formula": "Sc3Pd4In2", "space_group": "P-3m1", "property": "plasma frequency and Fermi velocity", "method": {"name": "r²SCAN", "program": "The DFT code and BoltzTraP2 26.3.1", "known_error": "In our tests on 28 metals, its plasma frequencies missed the measured ones by 13% in the median and were mostly too high, most of all in the magnets Fe and FeSn, at 1.7 and 2.6 times the measured."}, "notes": ["BoltzTraP2 interpolated the bands from 429 irreducible k-points. The sums over the Fermi surface are at 300 K, without spin–orbit coupling. The plasma frequency is Drude's, unscreened. All electrons are taken to have one mean free path λ, which isn't calculated. Correlations that make electrons heavier are left out."], "structure": {"cell": {"a": 4.622, "c": 8.762}, "sites": [["Sc", "1a", 0, 0, 0], ["Sc", "2d", "1/3", "2/3", 0.4107], ["Pd", "2c", 0, 0, 0.3384], ["Pd", "2d", "1/3", "2/3", 0.0966], ["In", "2d", "1/3", "2/3", 0.7796]], "relaxed_in": "r²SCAN", "starting_structure": "a calculated one from the Alexandria database"}, "values": {"plasma_frequency_eV": 3.12, "rms_fermi_velocity_1e5_m_per_s": 3.28, "resistivity_times_mean_free_path_1e-16_ohm_m2": 17.9, "lowest_plasma_frequency_eV": 2.44, "highest_plasma_frequency_eV": 3.4, "resistivity_times_mean_free_path_along_best_axis_1e-16_ohm_m2": 15.5, "resistivity_times_mean_free_path_along_worst_axis_1e-16_ohm_m2": 26.4}, "ground_state": {"method": "r²SCAN", "program": "dft", "energy_above_hull_meV_per_atom": 61, "magnetic_order": "none"}, "notes_on_the_results": {"notes": ["The plasma frequency is 3.40 eV in the ab plane and 2.44 along c, with a root mean square of 3.12. On their own k-mesh, these sums have 0.62 states per eV and atom at the Fermi level.", "The resistivity times λ is 15.5 × 10⁻¹⁶ Ω m² in the ab plane and 26.4 along c, with a harmonic mean of 17.9."]}, "run_times": {"this_property": ["r²SCAN single point with band energies (9 atoms, 375 k-points, bands at 69 k-points): 9 s on 4 vCPUs (AMD EPYC).", "r²SCAN single point with band energies, 4 runs (9 atoms, 375 k-points): from 10 s (bands at 161 k-points) to 26 s (bands at 320 k-points) on 16 vCPUs, summing to 63 s.", "BoltzTraP2, band interpolation and Boltzmann transport, 3 runs (9 atoms): from 3 s (6 bands, 69 irreducible k-points) to 4 s (7 bands, 429 irreducible k-points) on 4 vCPUs (AMD EPYC), summing to 10 s.", "Together these used 18 vCPU-minutes."]}}